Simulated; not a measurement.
{"formula": "CuAlTe2", "space_group": "I-42d", "property": "self-trapping of a carrier as a small polaron", "of": {"carrier": "hole"}, "method": {"name": "r²SCAN+rVV10 supercell at one k-point, searched from several distortions in PBEsol, with the carrier's self-interaction avoided by taking its energy from an orbital of the distorted, neutral cell and its forces from a run with a twentieth of it", "program": "VASP 6.6.1, with our DFT code for the permittivities", "known_error": "In 34 cases in oxides and halides, of which only three were free holes, it agreed with measurement on whether a carrier traps itself."}, "notes": ["A starting distortion around a single atom was calculated for Cu and Te, and for no other element.", "The values leave out spin–orbit coupling.", "The remaining notes are on the crystal's structure and ground state.", "r²SCAN+rVV10 puts Cu's and Ag's filled d levels too high, so such a compound's gap is typically 0.6 to 1.1 eV too narrow, and can close.", "With spin–orbit coupling a gap in r²SCAN+rVV10 is usually too narrow, so it needn't be nearer the real one than the gap without."], "structure": {"cell": {"a": 6.014, "c": 11.955}, "sites": [["Cu", "4a", 0, 0, 0], ["Al", "4b", 0, 0, 0.5], ["Te", "8d", 0.2408, 0.25, 0.125]], "relaxed_in": "r²SCAN+rVV10", "starting_structure": "a calculated one from the Materials Project"}, "values": {"trapping_energy_eV": 0.0}, "ground_state": {"method": "r²SCAN+rVV10", "program": "our DFT code", "energy_above_hull_meV_per_atom": 0, "magnetic_order": "none"}, "notes_on_the_results": {"notes": ["The supercell has 48 atoms, and its images lie 11.2 Å apart. In that cell, at one mean-value k-point, away from Γ, VASP relaxed five starting distortions with PBEsol, in which none bound the hole, and then the likeliest of them with r²SCAN+rVV10. In r²SCAN+rVV10, at that k-point, the undistorted cell's highest filled orbital is 52% on Cu and 47% on Te, counting only what lies within spheres about the atoms.", "No self-trapped hole was found. From the likeliest starting structure it spread too far to count as localised in both functionals, even when the forces that it exerts on the atoms were artificially increased. So the trapping energy is given as 0. A large polaron, wider than the cell, isn't ruled out."]}, "run_times": {"this_property": ["Our DFT code, r²SCAN single point, 2 runs (8 atoms): 8 s (75 k-points) and 12 s (200 k-points) on 4 vCPUs (AMD EPYC).", "Our DFT code, r²SCAN single point with band energies, 2 runs (8 atoms, 75 k-points): 7 s (bands at 27 k-points) and 10 s (bands at 49 k-points) on 4 vCPUs (AMD EPYC).", "Our DFT code, r²SCAN DFPT Γ-point phonons, permittivity and Born charges with their ground state (8 atoms, 75 k-points, 7×7×7 k-mesh for the density and further k-points of its own for the field's response): 46 s on 16 vCPUs (AMD EPYC)."]}}